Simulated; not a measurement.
{"formula": "La4NiPt", "space_group": "P2_1/m", "property": "plasma frequency and Fermi velocity", "method": {"name": "r²SCAN", "program": "The DFT code and BoltzTraP2 26.3.1", "known_error": "In our tests on 28 metals, its plasma frequencies missed the measured ones by 13% in the median and were mostly too high, most of all in the magnets Fe and FeSn, at 1.7 and 2.6 times the measured."}, "notes": ["BoltzTraP2 interpolated the bands from 4513 irreducible k-points. The sums over the Fermi surface are at 300 K, without spin–orbit coupling. The plasma frequency is Drude's, unscreened. All electrons are taken to have one mean free path λ, which isn't calculated. Correlations that make electrons heavier are left out.", "These are the figures of the magnetic order that is given, and can change much with that order."], "structure": {"cell": {"a": 6.557, "b": 7.195, "c": 7.842, "beta": 107.22}, "sites": [["La", "2e", 0.0531, 0.25, 0.3959], ["La", "2e", 0.0606, 0.25, 0.8832], ["La", "4f", 0.4953, 0.0016, 0.2571], ["Ni", "2e", 0.7253, 0.25, 0.5578], ["Pt", "2e", 0.7163, 0.25, 0.0526]], "relaxed_in": "r²SCAN", "starting_structure": "a calculated one from the Alexandria database"}, "values": {"plasma_frequency_eV": 1.89, "rms_fermi_velocity_1e5_m_per_s": 2.16, "resistivity_times_mean_free_path_1e-16_ohm_m2": 33.7, "lowest_plasma_frequency_eV": 1.63, "highest_plasma_frequency_eV": 2.06, "resistivity_times_mean_free_path_along_best_axis_1e-16_ohm_m2": 30.0, "resistivity_times_mean_free_path_along_worst_axis_1e-16_ohm_m2": 42.2}, "ground_state": {"method": "r²SCAN", "program": "dft", "energy_above_hull_meV_per_atom": 36, "magnetic_order": "antiferromagnetic"}, "notes_on_the_results": {"notes": ["The plasma frequency is 2.06 eV at 5° from c, 1.95 along b and 1.63 at 5° from the normal to the bc plane, with a root mean square of 1.89. On their own k-mesh, these sums have 0.86 states per eV and atom at the Fermi level.", "The resistivity times λ is 30.0 × 10⁻¹⁶ Ω m² at 2° from c, 31.3 along b and 42.2 at 2° from the normal to the bc plane, with a harmonic mean of 33.7.", "The remaining notes are on the crystal's structure and ground state.", "Each spin is spread over several atoms or lies between them. The spin density's absolute value adds up to 1.72 μB per formula unit, and the moments within atomic spheres, without their signs, to 0.23. The state that counts as parallel spins has a net moment of 0.29 μB per formula unit, though part of that state's own spin density is opposed, so that its absolute value adds up to 0.91. DFT often gives a metal weak moments that the real one lacks, so this one's may not be real."]}, "run_times": {"this_property": ["r²SCAN single point with band energies, 38 runs (24 atoms, 140 k-points, spin-polarised): from 3.1 min (bands at 39 k-points) to 15 min (bands at 278 k-points) on 16 vCPUs (Intel Xeon), summing to 4.3 h.", "BoltzTraP2, band interpolation and Boltzmann transport, 5 runs (24 atoms, 32 bands): from 5 s (39 irreducible k-points) to 22 s (1,665 irreducible k-points) on 16 vCPUs (AMD EPYC), summing to 51 s.", "BoltzTraP2, band interpolation and Boltzmann transport (24 atoms, 32 bands, 4,513 irreducible k-points): 61 s on 32 vCPUs (AMD EPYC).", "Together these used 69 vCPU-hours."]}}